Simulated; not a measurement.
{"formula": "Cs2LiCdSb2", "space_group": "Ibam", "property": "magnetic ground state among collinear orders", "method": {"name": "r²SCAN+rVV10", "program": "dft", "known_error": "On metals with no moment on V to Ni or in an f shell in our tests, it told rightly whether a magnet has a net moment or is an antiferromagnet in 4 of 7, gave moments to 7 of 18 that have no magnetic order, and made weak magnets' moments several times too large. Its competing phases and elements may have used any of our builds. Put on one zero, their energies agreed within 0.13 meV per atom in nine of ten, but about one magnetic run in fifty ended in another state."}, "notes": ["The moments are spins alone, and a site's is that within a sphere whose radius is about 0.4 of its atom's shortest bond.", "The values leave out spin–orbit coupling."], "caution": "Some of these results are doubtful; see the notes after them.", "values": {"magnetic_order": "ferromagnetic", "kind_of_order_is_decided_in_this_method": false, "net_moment_μB_per_formula_unit": 0.47, "magnetisation_T": 0.025, "site_moments_μB": {"Sb": 0.1}, "spin_polarisation_at_fermi_level_percent": -6, "list_of_orders": [{"order": "parallel spins", "energy_meV_per_magnetic_atom": -3.6}, {"order": "no moments", "energy_meV_per_magnetic_atom": 0}]}, "structure": {"cell": {"a": 7.045, "b": 17.127, "c": 7.107}, "sites": [["Cs", "8j", 0.2466, 0.1732, 0], ["Li", "4a", 0, 0, 0.25], ["Cd", "4b", 0.5, 0, 0.25], ["Sb", "8j", 0.2473, 0.4121, 0]], "relaxed_in": "r²SCAN+rVV10", "starting_structure": "a calculated one from the Alexandria database"}, "ground_state": {"method": "r²SCAN+rVV10", "program": "dft", "energy_above_hull_meV_per_atom": 55}, "notes_on_the_results": {"notes": ["By their coarse meshes of k-points, the list's energies can be several meV off.", "The polarisation is averaged over about 0.1 eV, and is negative since it favours the minority spin.", "The magnetic order is undecided, since the lowest states are too close to rank with confidence. One of them has no moments, and the values are for another. DFT often gives a metal weak moments that the real one lacks, so this one's may not be real.", "This is the lowest state found from seven collinear starts. The list's distances and energies, per Sb, are from rougher runs with fewer k-points, on the structure relaxed from parallel spins. With the two compared states relaxed and with the full k-points, the best other state lies 0.9 meV per Sb higher.", "Its states at the Fermi level have no value with spin–orbit coupling, since the ground state and the further runs with it and without it don't all have the same net moment, which may or may not be the coupling's doing."]}}